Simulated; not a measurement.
{"formula": "Ti2Ta", "space_group": "P-1", "property": "magnetic ground state among collinear orders", "method": {"name": "r²SCAN", "program": "dft", "known_error": "On metals with no moment on V to Ni or in an f shell in our tests, it told rightly whether a magnet has a net moment or is an antiferromagnet in 4 of 7, gave moments to 7 of 18 that have no magnetic order, and made weak magnets' moments several times too large. Its competing phases and elements may have used any of our builds. Put on one zero, their energies agreed within 0.13 meV per atom in nine of ten, but about one magnetic run in fifty ended in another state."}, "notes": ["The moments are spins alone, and a site's is that within a sphere whose radius is about 0.4 of its atom's shortest bond.", "A label such as Ti1 counts that element's sites, in the structure's order.", "The values with spin–orbit coupling rest on a further run, with no atom moved and the spins started along c. All the others leave it out.", "The polarisation is averaged over about 0.1 eV."], "caution": "Some of these results are doubtful; see the notes after them.", "values": {"magnetic_order": "ferrimagnetic", "kind_of_order_is_decided_in_this_method": false, "net_moment_μB_per_formula_unit": 0.06, "magnetisation_T": 0.013, "site_moments_μB": {"Ti1": -0.33, "Ti2": 0.35}, "spin_polarisation_at_fermi_level_percent": 7, "with_spin_orbit": {"sizes_of_spin_moments_μB": {"Ti": 0.34}, "net_spin_moment_μB_per_formula_unit": 0.07}, "without_it_on_the_same_k_points": {"sizes_of_spin_moments_μB": {"Ti": 0.35}, "net_spin_moment_μB_per_formula_unit": 0.09}, "list_of_orders": [{"order": "the ground state's order (spins opposed in all of the Ti1–Ti2 pairs at 2.80 Å, all at 2.89 Å and none of the Ti1–Ti1 pairs at 4.63 Å)", "energy_meV_per_magnetic_atom": 0}, {"order": "spins opposed in none of the Ti1–Ti2 pairs at 2.80 Å, all at 2.89 Å and all of the Ti1–Ti1 pairs at 4.63 Å", "energy_meV_per_magnetic_atom": 1.5}, {"order": "spins opposed in none of the Ti1–Ti2 pairs at 2.80 Å, all at 2.89 Å and none of the Ti1–Ti1 pairs at 4.63 Å", "energy_meV_per_magnetic_atom": 1.6}]}, "structure": {"cell": {"a": 2.834, "b": 5.485, "c": 7.135, "alpha": 77.86, "beta": 83.66, "gamma": 77.51}, "sites": [["Ti", "2i", 0.0512, 0.4211, 0.3293], ["Ti", "2i", 0.3815, 0.9, 0.3336], ["Ta", "2i", 0.2497, 0.7549, 0.986]], "relaxed_in": "r²SCAN", "starting_structure": "a calculated one from the Alexandria database"}, "ground_state": {"method": "r²SCAN", "program": "dft", "energy_above_hull_meV_per_atom": 71}, "notes_on_the_results": {"notes": ["Another order lies about as low in the rougher runs, and the net moment is small, so the kind of order isn't decided.", "By their coarse meshes of k-points, the list's energies can be several meV off.", "Spins are parallel out to 2.72 Å, and opposed in all of the Ti1–Ti2 pairs at 2.80 Å and in none of the Ti1–Ti1 pairs at 2.83 Å. DFT often gives a metal weak moments that the real one lacks, so this one's may not be real.", "This is the lowest state found from 32 collinear starts. The list's distances and energies, per Ti, are from rougher runs with fewer k-points, on the structure relaxed from parallel spins. Some spins of a parallel start turned over by themselves, so there is no relaxed parallel state to compare with. The list leaves out further states, from +2.2 up.", "Its states at the Fermi level have no value with spin–orbit coupling, since the ground state and the further runs with it and without it don't all have the same net moment, which may or may not be the coupling's doing."]}}